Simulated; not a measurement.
{"material": "amorphous SiO₂/largely crystalline HfO₂ with an oxide layer of 50% Ce and 50% Po", "family": "dipole layers between amorphous silica and largely crystalline hafnia", "design": {"dopant": "Ce", "codopant": "Po", "share": 50}, "added_cations_1e14_per_cm2": {"Ce": 3.63, "Po": 3.63}, "method": "Learned potentials made this structure. NEP89 quenched the two films, and PET-MAD relaxed them, and then, with every mass set to 25 u, melted the middle of the stack at 5000 K, held it at 3200 K for 4.5 ps, cooled it to 1400 K in 9 ps and then to 100 K, and relaxed it. r²SCAN at 500 eV (PAW, Γ point, dipole correction) then relaxed it for up to 12 steps, towards 0.12 eV/Å. Atoms tagged 0 stayed where the potentials put them, and those tagged 2 moved as one body. The undoped stacks' and crystalline oxides' values were calculated beforehand in the DFT code, with the same PAW files. A threshold shift is the vacuum step of a blank, which is the same stack with a layer of HfO₂, less this stack's.", "check_against_measurements": "This method missed its check: for six elements, differences between mean shifts were 0.32 V off, where 0.25 was allowed and predicting no change gives 0.44. That supports a large change's direction, and not its size. The other quantities are unchecked. No measured shift was compared for Ce. No measured shift was compared for Po.", "limits": "There is no silicon channel, gate metal or fixed charge, and the layer was put at the interface by hand. The potentials have no explicit long-range electrostatics. PET-MAD's energies favour large dipoles more than r²SCAN's do, so it probably exaggerates differences between layers. The slab's free faces can set its gap. The melt's height is fixed by an assumed volume for each oxide, which the added thickness mostly repeats.", "note": "This is one small glass. Its step scatters from glass to glass by 0.6 to 1.2 V, depending on the layer, so only the mean of many is a prediction. A state's shares are as the DFT code divides it among the atoms, and another division would give other shares.", "zero_of_the_shifts": "The blank only adds HfO₂ to HfO₂, which should shift nothing, yet its vacuum step lies 0.26 ± 0.05 V from that of the stack with no layer, for an unknown cause. So the zero of these shifts is unsure by about that much, and those from the blank were mostly more negative than the measured ones.", "threshold_shift_of_all_cells_V": {"mean": -0.741, "standard_error": 0.06, "cells": 122, "mean_from_the_stack_with_no_layer": -0.474}, "r2SCAN": {"vacuum_step_hafnia_less_silica_eV": -0.412, "slab_gap_eV": 0.851, "highest_filled_state_shares": {"O": 0.93, "Si": 0.0, "Hf": 0.06, "Ce": 0.0, "Po": 0.0}, "lowest_empty_state_shares": {"O": 0.04, "Si": 0.0, "Hf": 0.0, "Ce": 0.95, "Po": 0.0}, "threshold_shift_V": -0.042, "largest_force_left_eV_per_angstrom": 0.472, "dopants": {"Ce": {"effective_coordination_number": 5.33, "oxygen_bond_angstrom": 2.245, "share_of_its_oxygens_on_Si": 0.55, "share_of_its_oxygens_on_Hf": 0.45}, "Po": {"effective_coordination_number": 4.05, "oxygen_bond_angstrom": 2.118, "share_of_its_oxygens_on_Si": 0.25, "share_of_its_oxygens_on_Hf": 0.62}}, "Si_O_Si_bridges": 42, "oxygens_on_one_Si": 13, "O_O_bonds": 0}, "structure_from_the_learned_potentials": {"cell_angstrom": [10.5, 10.5, 30.0], "elements": "O O Si Si Si O O O Si O O Si O O Si O Si O Si Si O O O O O Si O Si O O O O Si O Si Si O O Si O O O O Si O O O O O O Si O O Si O O O O O O Si O Si O Si Si O O O Si Si O O O O O O O Hf O O Hf O Hf O Hf Hf O Hf O Hf Hf O O Hf O O O Hf O O O O O O Hf O O Hf O O Hf O O Hf O Hf O Hf O Hf Hf Hf O Hf O Hf O O O Hf O O O O O O O O O Hf O O Hf O O O O O Ce O O Po Ce O O Ce O O O Po Ce O Po Po O O O", "tags": "111000111001100110111010000111100000001000100111101011110011111010111000221111211121221112211211222122211221112111112111122122111212121122111112111111111111111111111111", "positions_angstrom": [[5.547, 8.881, 10.763], [10.196, 3.219, 11.587], [2.169, 7.819, 10.39], [5.177, 0.056, 7.044], [10.236, 8.836, 7.43], [8.065, 0.122, 8.743], [1.706, 6.432, 14.527], [1.969, 9.341, 9.898], [5.905, 2.384, 11.402], [1.141, 4.42, 7.823], [4.697, 5.555, 5.863], [0.152, 1.657, 11.584], [9.557, 0.685, 10.868], [2.021, 5.082, 5.458], [1.091, 3.98, 6.257], [9.811, 5.049, 17.236], [4.555, 1.196, 13.884], [6.965, 6.523, 7.006], [9.058, 9.993, 9.894], [4.756, 4.538, 9.633], [1.345, 6.573, 9.627], [5.476, 10.496, 8.607], [8.036, 6.788, 9.404], [4.266, 1.364, 6.645], [8.49, 2.088, 7.014], [3.159, 6.142, 5.989], [2.283, 10.496, 5.673], [5.302, 10.36, 10.193], [1.707, 7.693, 11.985], [1.487, 1.403, 10.713], [5.231, 5.632, 10.72], [9.384, 10.019, 6.634], [2.674, 8.983, 6.187], [4.204, 9.258, 6.764], [2.622, 1.268, 6.657], [8.585, 3.684, 6.67], [8.774, 4.814, 7.851], [2.877, 6.382, 7.576], [2.351, 0.426, 9.767], [6.706, 0.15, 6.437], [2.934, 7.616, 5.305], [1.292, 8.655, 7.018], [0.431, 1.353, 13.171], [8.154, 0.487, 7.165], [1.854, 2.555, 6.078], [8.468, 8.861, 10.889], [3.133, 4.58, 9.472], [3.758, 2.208, 14.971], [5.076, 3.066, 10.193], [9.471, 7.399, 7.237], [3.267, 3.797, 14.98], [7.084, 4.106, 6.079], [9.241, 6.311, 11.724], [10.087, 1.668, 14.54], [6.321, 0.88, 10.966], [6.757, 7.023, 11.792], [10.009, 3.853, 5.824], [5.543, 4.683, 8.227], [8.738, 8.272, 17.216], [3.652, 10.39, 13.685], [8.154, 7.266, 10.963], [4.509, 4.733, 15.478], [5.081, 7.323, 11.173], [2.164, 1.002, 8.217], [7.444, 10.485, 14.84], [2.068, 5.464, 8.639], [7.101, 3.406, 11.781], [3.821, 0.479, 10.42], [4.897, 2.247, 12.687], [8.352, 6.4, 7.869], [6.032, 5.204, 6.753], [10.206, 9.215, 9.01], [9.434, 3.327, 23.05], [1.929, 10.188, 22.432], [10.107, 1.718, 21.022], [7.781, 4.536, 20.95], [7.582, 1.248, 20.999], [6.757, 0.779, 18.792], [3.371, 8.588, 22.88], [2.599, 5.013, 20.766], [3.204, 5.687, 17.674], [5.109, 6.217, 16.856], [10.013, 8.671, 24.695], [6.116, 3.658, 21.941], [1.959, 1.593, 24.356], [3.14, 1.551, 22.694], [1.29, 5.711, 17.004], [5.115, 5.687, 21.836], [7.814, 7.382, 15.646], [4.188, 3.37, 22.846], [8.746, 1.408, 22.846], [0.732, 0.031, 20.644], [1.963, 3.431, 18.822], [6.87, 4.744, 23.591], [6.213, 10.314, 21.727], [3.11, 4.32, 13.41], [9.825, 7.021, 22.809], [7.272, 7.734, 24.622], [5.996, 6.608, 23.67], [7.639, 9.033, 21.0], [9.94, 10.163, 22.555], [1.564, 3.543, 22.557], [2.04, 8.639, 24.51], [6.798, 2.166, 23.018], [9.76, 3.436, 19.302], [0.686, 6.914, 24.27], [1.783, 6.803, 22.572], [5.598, 9.027, 19.79], [6.138, 7.111, 20.619], [6.027, 0.732, 14.442], [1.952, 5.018, 24.58], [7.681, 9.085, 18.806], [0.357, 1.309, 15.925], [2.353, 10.004, 16.46], [0.937, 3.398, 20.562], [0.524, 9.21, 14.714], [8.779, 5.231, 22.811], [7.645, 8.96, 14.438], [3.911, 4.33, 19.252], [8.666, 0.902, 14.324], [1.444, 6.971, 20.584], [3.083, 5.164, 22.871], [0.571, 3.376, 24.251], [4.233, 2.964, 17.736], [8.442, 8.531, 23.216], [9.955, 1.411, 24.538], [8.396, 4.316, 16.041], [10.33, 5.261, 21.086], [0.651, 6.117, 18.921], [7.439, 10.324, 23.214], [8.568, 1.752, 19.384], [9.976, 5.202, 24.591], [9.273, 10.433, 19.074], [5.456, 8.379, 22.433], [7.477, 6.849, 22.226], [3.141, 8.053, 20.912], [4.001, 6.754, 23.932], [4.367, 0.012, 23.118], [7.871, 7.016, 19.449], [7.919, 2.836, 17.511], [9.2, 5.386, 19.355], [5.252, 5.967, 19.052], [0.436, 8.597, 20.346], [0.747, 10.261, 24.144], [1.196, 7.646, 16.749], [4.418, 0.369, 17.525], [1.428, 0.468, 18.752], [5.985, 6.769, 14.96], [4.378, 7.103, 12.683], [5.517, 5.388, 13.434], [8.912, 5.989, 14.807], [9.653, 3.265, 14.602], [6.121, 1.676, 17.109], [2.586, 8.665, 14.544], [6.031, 8.199, 17.473], [2.218, 1.675, 20.93], [8.773, 4.404, 12.721], [7.113, 5.634, 16.895], [5.111, 3.161, 20.292], [7.092, 4.207, 14.33], [0.302, 9.533, 16.726], [2.364, 1.777, 17.358], [1.968, 3.909, 15.919], [4.125, 8.953, 18.044], [1.542, 5.679, 12.708], [3.699, 7.424, 10.209], [7.393, 0.084, 16.476], [3.925, 7.848, 16.156]]}, "structure_after_r2SCAN": {"cell_angstrom": [10.5, 10.5, 30.0], "elements": "O O Si Si Si O O O Si O O Si O O Si O Si O Si Si O O O O O Si O Si O O O O Si O Si Si O O Si O O O O Si O O O O O O Si O O Si O O O O O O Si O Si O Si Si O O O Si Si O O O O O O O Hf O O Hf O Hf O Hf Hf O Hf O Hf Hf O O Hf O O O Hf O O O O O O Hf O O Hf O O Hf O O Hf O Hf O Hf O Hf Hf Hf O Hf O Hf O O O Hf O O O O O O O O O Hf O O Hf O O O O O Ce O O Po Ce O O Ce O O O Po Ce O Po Po O O O", "tags": "111000111001100110111010000111100000001000100111101011110011111010111000221111211121221112211211222122211221112111112111122122111212121122111112111111111111111111111111", "positions_angstrom": [[5.638, 8.866, 10.66], [10.286, 3.23, 11.406], [2.136, 7.77, 10.435], [5.177, 0.056, 7.044], [10.236, 8.836, 7.43], [8.065, 0.122, 8.743], [1.894, 6.709, 14.766], [1.898, 9.32, 10.014], [5.967, 2.446, 11.282], [1.141, 4.42, 7.823], [4.697, 5.555, 5.863], [0.218, 1.672, 11.502], [9.599, 0.707, 10.831], [2.021, 5.082, 5.458], [1.091, 3.98, 6.257], [10.208, 5.457, 16.959], [4.727, 1.449, 13.814], [6.965, 6.523, 7.006], [9.077, 10.016, 9.88], [4.736, 4.551, 9.61], [1.334, 6.568, 9.62], [5.476, 10.496, 8.607], [8.004, 6.839, 9.366], [4.266, 1.364, 6.645], [8.49, 2.088, 7.014], [3.159, 6.142, 5.989], [2.283, 10.496, 5.673], [5.318, 10.357, 10.18], [1.741, 7.572, 12.056], [1.554, 1.41, 10.672], [5.222, 5.67, 10.682], [9.384, 10.019, 6.634], [2.674, 8.983, 6.187], [4.204, 9.258, 6.764], [2.622, 1.268, 6.657], [8.585, 3.684, 6.67], [8.774, 4.814, 7.851], [2.877, 6.382, 7.576], [2.356, 0.376, 9.755], [6.706, 0.15, 6.437], [2.934, 7.616, 5.305], [1.292, 8.655, 7.018], [0.495, 1.396, 13.086], [8.154, 0.487, 7.165], [1.854, 2.555, 6.078], [8.489, 8.904, 10.889], [3.126, 4.59, 9.474], [3.929, 2.496, 14.863], [5.048, 3.06, 10.12], [9.471, 7.399, 7.237], [3.447, 4.099, 14.817], [7.084, 4.106, 6.079], [9.339, 6.36, 11.574], [10.275, 1.904, 14.454], [6.304, 0.894, 10.97], [6.835, 7.016, 11.715], [10.009, 3.853, 5.824], [5.543, 4.683, 8.227], [9.154, 8.588, 16.82], [3.827, 10.693, 13.464], [8.216, 7.312, 10.899], [4.743, 5.019, 15.213], [5.082, 7.372, 11.081], [2.164, 1.002, 8.217], [7.616, 10.744, 14.803], [2.068, 5.464, 8.639], [7.22, 3.429, 11.489], [3.822, 0.4, 10.412], [5.091, 2.528, 12.655], [8.352, 6.4, 7.869], [6.032, 5.204, 6.753], [10.206, 9.215, 9.01], [9.944, 3.776, 22.776], [2.438, 10.637, 22.157], [10.596, 2.098, 20.691], [8.216, 5.016, 20.648], [8.117, 1.673, 20.751], [7.035, 1.278, 18.685], [3.88, 9.037, 22.606], [3.068, 5.484, 20.491], [3.674, 6.044, 17.453], [5.543, 6.576, 16.594], [10.522, 9.12, 24.421], [6.606, 4.088, 21.702], [2.468, 2.042, 24.082], [3.649, 2.0, 22.419], [1.725, 6.085, 16.909], [5.606, 6.136, 21.564], [8.317, 7.634, 15.248], [4.697, 3.819, 22.572], [9.255, 1.858, 22.572], [1.263, 0.443, 20.468], [2.392, 3.838, 18.584], [7.379, 5.193, 23.317], [6.72, 10.776, 21.461], [3.014, 4.623, 13.32], [10.334, 7.47, 22.535], [7.781, 8.184, 24.347], [6.506, 7.057, 23.396], [8.003, 9.488, 20.598], [10.449, 10.612, 22.281], [2.073, 3.992, 22.283], [2.549, 9.088, 24.236], [7.331, 2.626, 22.771], [10.174, 3.829, 19.029], [1.195, 7.363, 23.996], [2.292, 7.252, 22.297], [5.958, 9.326, 19.399], [6.641, 7.516, 20.332], [6.156, 0.939, 14.432], [2.461, 5.468, 24.305], [7.984, 9.487, 18.369], [0.552, 1.589, 15.828], [2.666, 10.432, 16.127], [1.36, 3.823, 20.312], [0.684, 9.294, 14.691], [9.288, 5.68, 22.537], [7.917, 9.295, 14.219], [4.38, 4.732, 19.051], [8.743, 1.338, 14.368], [1.851, 7.428, 20.346], [3.592, 5.613, 22.597], [1.08, 3.825, 23.977], [4.699, 3.341, 17.534], [8.951, 8.98, 22.942], [10.464, 1.86, 24.264], [8.836, 4.572, 15.839], [10.744, 5.644, 20.871], [1.019, 6.458, 18.764], [7.948, 10.774, 22.94], [8.983, 2.134, 19.064], [10.485, 5.651, 24.317], [9.545, 10.824, 18.558], [5.965, 8.828, 22.159], [7.991, 7.322, 21.941], [3.545, 8.561, 20.604], [4.51, 7.204, 23.657], [4.876, 0.461, 22.844], [8.297, 7.446, 19.091], [8.267, 3.193, 17.236], [9.573, 5.77, 19.13], [5.748, 6.299, 18.766], [0.834, 9.044, 20.066], [1.256, 10.71, 23.87], [1.78, 8.1, 16.926], [4.718, 0.7, 17.394], [1.788, 0.795, 18.522], [6.421, 7.005, 14.657], [4.486, 7.266, 12.626], [5.705, 5.61, 13.269], [9.498, 6.251, 14.387], [10.051, 3.548, 14.365], [6.343, 2.05, 16.993], [2.831, 8.989, 14.46], [6.357, 8.472, 17.139], [2.715, 2.113, 20.652], [8.858, 4.391, 12.435], [7.597, 6.004, 16.533], [5.594, 3.56, 20.056], [7.483, 4.435, 14.137], [0.62, 9.79, 16.682], [2.663, 2.105, 17.148], [2.237, 4.189, 15.864], [4.478, 9.234, 17.812], [1.246, 5.894, 13.143], [3.682, 7.482, 10.182], [7.574, 0.247, 16.43], [4.287, 8.146, 15.865]]}, "run_times": ["melt and quench of 2 cells with the learned potential PET-MAD, 64 runs (168 atoms): 2,161 to 6,933 s each on 4 vCPUs (AMD EPYC, Intel Xeon).", "r²SCAN relaxation, 127 runs (168 atoms): 713 to 6,654 s each on 16 vCPUs (AMD EPYC, Intel Xeon).", "HSE06 single point, 4 runs (168 atoms): 959 to 1,657 s each on 16 vCPUs (AMD EPYC, Intel Xeon).", "r²SCAN relaxation, with no result as it passed its time limit: 21,604 s on 16 vCPUs (Intel Xeon)."]}